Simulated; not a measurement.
{"formula": "KNa2GaI4", "space_group": "P2/m", "property": "spin–orbit splittings at the band edges", "method": {"name": "r²SCAN with spin–orbit coupling", "program": "dft", "known_error": "In our tests on 11 semiconductors with no atom heavier than tellurium, r²SCAN's split-off energies were typically 5% under the measured ones (in Carrier and Wei, arXiv:cond-mat/0403409), while its gaps are usually too narrow, and its spin splittings have had only one test against measurement (Sakano et al., arXiv:1205.3005)."}, "notes": ["The bands, and so the gap, were made self-consistent with spin–orbit coupling, with no atom moved.", "The crystal has an inversion, which with time reversal keeps every level twofold, so no band's spins are split.", "Coordinates of k are in the reciprocal axes of the conventional cell.", "The remaining notes are on the crystal's structure and ground state.", "The gap of a halide in r²SCAN+rVV10 is typically 25 to 35% too narrow, by our tests."], "values": {"r²SCAN_gap_without_the_coupling_eV": 3.27, "r²SCAN_gap_with_the_coupling_eV": 3.19, "valence_top_at": "near k = (0.15, 0.08, 0.44)", "conduction_bottom_at": "zone-boundary point k = (0.5, 0, 0)", "valence_spin_splitting_meV": 0, "valence_spin_splitting_coefficient_α_eV_Å": 0, "conduction_spin_splitting_meV": 0, "conduction_spin_splitting_coefficient_α_eV_Å": 0}, "structure": {"cell": {"a": 8.036, "b": 4.639, "c": 8.142, "beta": 109.2}, "sites": [["K", "1a", 0, 0, 0], ["Na", "1f", 0, 0.5, 0.5], ["Na", "1g", 0.5, 0, 0.5], ["Ga", "1e", 0.5, 0.5, 0], ["I", "2m", 0.2531, 0, 0.7362], ["I", "2n", 0.264, 0.5, 0.2696]], "relaxed_in": "r²SCAN+rVV10", "starting_structure": "a calculated one from the Alexandria database"}, "ground_state": {"method": "r²SCAN+rVV10", "program": "dft", "energy_above_hull_meV_per_atom": 61, "magnetic_order": "none"}, "notes_on_the_results": {"notes": ["Without the coupling, neither edge is a threefold level that lies clear of the other bands, so no split-off energy is given."]}, "run_times": {"this_property": ["r²SCAN single point, 2 runs (8 atoms): 7 s (32 k-points) and 19 s (140 k-points) on 4 vCPUs (Intel Xeon).", "r²SCAN single point with band energies (8 atoms, 32 k-points, bands at 97 k-points): 11 s on 16 vCPUs (Intel Xeon).", "r²SCAN single point with band energies (8 atoms, 32 k-points, bands at 58 k-points): 18 s on 4 vCPUs (Intel Xeon).", "r²SCAN+SOC single point with band energies (8 atoms, 32 k-points, with a search for the band edges over many further k-points): 16 s on 16 vCPUs (Intel Xeon).", "Together these used 10 vCPU-minutes."]}}